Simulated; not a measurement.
{"material": "monolayer h-BN on Mg(10-10)", "family": "monolayer boron nitride on conductors", "design": {"channel": "h-BN", "contact": "Mg", "face": "(10-10)"}, "system": "monolayer h-BN on Mg(10-10)", "channel": "h-BN", "contact": "Mg", "contact_structure": "hcp", "contact_face": "(10-10)", "method": "One unstrained sheet on a slab of the contact, relaxed in r²SCAN+rVV10 by our DFT code, with 0.1 eV of Gaussian smearing, from a structure that the learned potential PET-MAD had chosen and relaxed. The free sheet's HSE06 band edges, with spin–orbit shifts from r²SCAN in VASP, are placed by the electrostatic potential at the sheet's innermost atoms. The values are the cells' weighted mean.", "check_against_measurements": {"summary": "Against published spectra on nine clean conductors (graphite, and faces of Cu, Ni, Pt, Ir, Rh and Ru, such as those of Fernandez et al.), the hole barriers were all too low, by 0.49 eV on average. The change from one contact to another was 0.40 eV off (root mean square), against 0.93 for predicting no change, or 0.39 against 0.52 without Ni. Rh counts at the upper of its two bands, and Ru at an upper band that was read by eye from a figure of Brugger et al. (2008). With the value that they state, the change is 1.14 eV off, against 1.44. A tenth measured contact gave no result. The other properties, the metallic compounds and the layered conductors but graphite weren't compared. These figures are from single relaxations, with no second start close to the contact.", "properties": {"hole barrier": {"bar": "missed, with an error in a change of 1.14 eV if Ru counts at its source's own value, against a bar of 0.40 and 1.44 for predicting no change, though the least resolved change rests on the 0.40 eV that its upper band gives", "least_change_taken_as_resolved": "0.4 eV"}}}, "known_limit": "A grown sheet's large moiré, with its tightly and loosely bound regions, isn't represented. Free h-BN's calculated conduction edge lies at Γ and near the vacuum level, so it is probably a diffuse state outside the sheet, which a contact would move. It was shifted rigidly all the same. The barrier to the sheet's own band at K is about 0.5 eV higher.", "limits": "This is an ideal, clean and static contact to an undoped sheet, unlike a metal that is evaporated straight onto one. The free sheet's edges are moved rigidly, which leaves out the contact's screening of the gap and the mixing of their states. Barriers read from transistors can be far lower. Only pure Fe, Co and Ni have spin, and no charge density wave is looked for, though a contact's free top layer can relax into one. The sheet can shift one thin slab's work function by up to about 0.3 eV.", "definitions": "The electron barrier is the sheet's conduction edge less the Fermi level, and the hole barrier the Fermi level less its valence edge. The spacing is between the two facing planes of atoms. The work of separation parts the two without letting either relax.", "free_sheet": {"structure": "honeycomb", "lattice_A": [2.499, 2.499], "ionisation_energy_eV": 6.576, "electron_affinity_eV": 0.955}, "values": {"electron_barrier_eV": 2.178, "hole_barrier_eV": 3.443, "work_function_of_slab_underside_eV": 3.645, "vacuum_level_change_on_adding_sheet_eV": -0.444, "rigid_work_of_separation_J_per_m2": 0.214, "spacing_between_outer_planes_A": 3.591}, "cells": [{"contact_thickness": "8 planes", "contact_strains": [0.0231, -0.0294], "area_A2": 64.92, "weight": 0.5, "values": {"electron_barrier_eV": 2.213, "hole_barrier_eV": 3.408, "work_function_of_slab_underside_eV": 3.677, "vacuum_level_change_on_adding_sheet_eV": -0.441, "rigid_work_of_separation_J_per_m2": 0.212, "spacing_between_outer_planes_A": 3.599}, "largest_force_eV_per_A": 0.011, "structure_from_learned_potential": {"cell_A": [[-4.999, 0.0, 0.0], [0.0, -12.987, 0.0], [0.0, 0.0, 26.526]], "symbols": ["B", "N", "B", "N", "B", "N", "B", "N", "B", "N", "B", "N", "B", "N", "B", "N", "B", "N", "B", "N", "B", "N", "B", "N", "Mg", "Mg", "Mg", "Mg", "Mg", "Mg", "Mg", "Mg", "Mg", "Mg", "Mg", "Mg", "Mg", "Mg", "Mg", "Mg", "Mg", "Mg", "Mg", "Mg", "Mg", "Mg", "Mg", "Mg", "Mg", "Mg", "Mg", "Mg", "Mg", "Mg", "Mg", "Mg"], "positions_A": [[-3.828, -12.485, 19.511], [-3.83, -11.043, 19.521], [-1.332, -12.485, 19.51], [-1.331, -11.043, 19.523], [-2.58, -10.32, 19.524], [-2.58, -8.878, 19.515], [-3.829, -8.157, 19.509], [-3.83, -6.712, 19.507], [-0.081, -10.322, 19.524], [-0.081, -8.878, 19.501], [-1.332, -8.157, 19.51], [-1.331, -6.713, 19.511], [-2.58, -5.991, 19.518], [-2.58, -4.549, 19.526], [-3.828, -3.827, 19.522], [-3.83, -2.384, 19.51], [-0.081, -5.991, 19.52], [-0.081, -4.547, 19.515], [-1.332, -3.827, 19.523], [-1.33, -2.384, 19.512], [-2.58, -1.662, 19.513], [-2.58, -0.22, 19.512], [-0.081, -1.663, 19.506], [-0.08, -0.218, 19.483], [-0.007, -0.002, 15.903], [-0.004, -3.245, 15.884], [0.001, -6.495, 15.868], [-0.002, -9.735, 15.884], [-2.502, -11.366, 15.171], [-2.503, -1.619, 15.171], [-2.5, -4.863, 15.173], [-2.5, -8.116, 15.174], [0.0, -11.364, 13.18], [0.0, -1.623, 13.18], [0.0, -4.87, 13.18], [0.0, -8.117, 13.18], [-2.499, -9.74, 12.43], [-2.499, 0.0, 12.43], [-2.499, -3.247, 12.43], [-2.499, -6.494, 12.43], [0.0, -9.74, 10.456], [0.0, 0.0, 10.456], [0.0, -3.247, 10.456], [0.0, -6.494, 10.456], [-2.499, -8.117, 9.706], [-2.499, -11.364, 9.706], [-2.499, -1.623, 9.706], [-2.499, -4.87, 9.706], [0.0, -8.117, 7.725], [0.0, -11.364, 7.725], [0.0, -1.623, 7.725], [0.0, -4.87, 7.725], [-2.499, -6.494, 7.0], [-2.499, -9.74, 7.0], [-2.499, 0.0, 7.0], [-2.499, -3.247, 7.0]]}, "structure_after_dft": {"cell_A": [[-4.999, 0.0, 0.0], [0.0, -12.987, 0.0], [0.0, 0.0, 26.526]], "symbols": ["B", "N", "B", "N", "B", "N", "B", "N", "B", "N", "B", "N", "B", "N", "B", "N", "B", "N", "B", "N", "B", "N", "B", "N", "Mg", "Mg", "Mg", "Mg", "Mg", "Mg", "Mg", "Mg", "Mg", "Mg", "Mg", "Mg", "Mg", "Mg", "Mg", "Mg", "Mg", "Mg", "Mg", "Mg", "Mg", "Mg", "Mg", "Mg", "Mg", "Mg", "Mg", "Mg", "Mg", "Mg", "Mg", "Mg"], "positions_A": [[-3.824, -12.485, 19.457], [-3.826, -11.043, 19.472], [-1.328, -12.485, 19.456], [-1.327, -11.043, 19.472], [-2.576, -10.321, 19.466], [-2.576, -8.878, 19.468], [-3.825, -8.157, 19.456], [-3.826, -6.714, 19.459], [-0.077, -10.323, 19.468], [-0.077, -8.879, 19.456], [-1.328, -8.157, 19.456], [-1.326, -6.714, 19.462], [-2.576, -5.992, 19.46], [-2.576, -4.55, 19.476], [-3.824, -3.828, 19.468], [-3.826, -2.385, 19.463], [-0.077, -5.992, 19.466], [-0.077, -4.548, 19.472], [-1.328, -3.828, 19.468], [-1.326, -2.385, 19.464], [-2.576, -1.663, 19.456], [-2.576, -0.22, 19.465], [-0.077, -1.664, 19.453], [-0.077, -0.219, 19.439], [-0.0, -0.002, 15.875], [0.001, -3.25, 15.855], [0.001, -6.495, 15.86], [0.0, -9.738, 15.863], [-2.5, -11.365, 15.2], [-2.499, -1.623, 15.197], [-2.499, -4.871, 15.199], [-2.499, -8.118, 15.198], [0.0, -11.364, 13.172], [0.0, -1.623, 13.172], [0.0, -4.87, 13.172], [0.0, -8.117, 13.172], [-2.499, -9.74, 12.485], [-2.499, 0.0, 12.485], [-2.499, -3.247, 12.485], [-2.499, -6.494, 12.485], [0.0, -9.74, 10.484], [0.0, 0.0, 10.484], [0.0, -3.247, 10.484], [0.0, -6.494, 10.484], [-2.499, -8.117, 9.794], [-2.499, -11.364, 9.794], [-2.499, -1.623, 9.794], [-2.499, -4.87, 9.794], [0.0, -8.117, 7.775], [0.0, -11.364, 7.775], [0.0, -1.623, 7.775], [0.0, -4.87, 7.775], [-2.499, -6.494, 7.095], [-2.499, -9.74, 7.095], [-2.499, 0.0, 7.095], [-2.499, -3.247, 7.095]]}}, {"contact_thickness": "10 planes", "contact_strains": [0.0231, -0.0294], "area_A2": 64.92, "weight": 0.5, "values": {"electron_barrier_eV": 2.143, "hole_barrier_eV": 3.478, "work_function_of_slab_underside_eV": 3.613, "vacuum_level_change_on_adding_sheet_eV": -0.446, "rigid_work_of_separation_J_per_m2": 0.216, "spacing_between_outer_planes_A": 3.582}, "largest_force_eV_per_A": 0.008, "structure_from_learned_potential": {"cell_A": [[-4.999, 0.0, 0.0], [0.0, -12.987, 0.0], [0.0, 0.0, 29.304]], "symbols": ["B", "N", "B", "N", "B", "N", "B", "N", "B", "N", "B", "N", "B", "N", "B", "N", "B", "N", "B", "N", "B", "N", "B", "N", "Mg", "Mg", "Mg", "Mg", "Mg", "Mg", "Mg", "Mg", "Mg", "Mg", "Mg", "Mg", "Mg", "Mg", "Mg", "Mg", "Mg", "Mg", "Mg", "Mg", "Mg", "Mg", "Mg", "Mg", "Mg", "Mg", "Mg", "Mg", "Mg", "Mg", "Mg", "Mg", "Mg", "Mg", "Mg", "Mg", "Mg", "Mg", "Mg", "Mg"], "positions_A": [[-7.166, -15.92, 22.299], [-7.166, -14.478, 22.303], [-4.666, -15.92, 22.301], [-4.666, -14.476, 22.296], [-5.918, -13.757, 22.298], [-5.916, -12.313, 22.278], [-7.167, -11.591, 22.287], [-7.166, -10.149, 22.294], [-3.415, -13.756, 22.298], [-3.417, -12.313, 22.286], [-4.666, -11.591, 22.281], [-4.667, -10.147, 22.269], [-5.919, -9.427, 22.295], [-5.917, -7.984, 22.299], [-7.167, -7.262, 22.301], [-7.166, -5.819, 22.291], [-3.416, -9.427, 22.293], [-3.417, -7.984, 22.304], [-4.666, -7.264, 22.299], [-4.667, -5.82, 22.274], [-5.918, -5.098, 22.285], [-5.916, -3.654, 22.283], [-3.415, -5.098, 22.287], [-3.417, -3.655, 22.295], [-0.004, 0.001, 18.646], [-0.004, -3.248, 18.636], [0.002, -6.488, 18.658], [0.005, -9.744, 18.658], [-2.5, -11.36, 17.915], [-2.502, -1.618, 17.915], [-2.5, -4.87, 17.915], [-2.497, -8.116, 17.919], [0.0, -11.364, 15.945], [0.0, -1.623, 15.945], [0.0, -4.87, 15.945], [0.0, -8.117, 15.945], [-2.499, -9.74, 15.166], [-2.499, 0.0, 15.166], [-2.499, -3.247, 15.166], [-2.499, -6.494, 15.166], [0.0, -9.74, 13.221], [0.0, 0.0, 13.221], [0.0, -3.247, 13.221], [0.0, -6.494, 13.221], [-2.499, -8.117, 12.437], [-2.499, -11.364, 12.437], [-2.499, -1.623, 12.437], [-2.499, -4.87, 12.437], [0.0, -8.117, 10.495], [0.0, -11.364, 10.495], [0.0, -1.623, 10.495], [0.0, -4.87, 10.495], [-2.499, -6.494, 9.707], [-2.499, -9.74, 9.707], [-2.499, 0.0, 9.707], [-2.499, -3.247, 9.707], [0.0, -6.494, 7.747], [0.0, -9.74, 7.747], [0.0, 0.0, 7.747], [0.0, -3.247, 7.747], [-2.499, -4.87, 7.0], [-2.499, -8.117, 7.0], [-2.499, -11.364, 7.0], [-2.499, -1.623, 7.0]]}, "structure_after_dft": {"cell_A": [[-4.999, 0.0, 0.0], [0.0, -12.987, 0.0], [0.0, 0.0, 29.304]], "symbols": ["B", "N", "B", "N", "B", "N", "B", "N", "B", "N", "B", "N", "B", "N", "B", "N", "B", "N", "B", "N", "B", "N", "B", "N", "Mg", "Mg", "Mg", "Mg", "Mg", "Mg", "Mg", "Mg", "Mg", "Mg", "Mg", "Mg", "Mg", "Mg", "Mg", "Mg", "Mg", "Mg", "Mg", "Mg", "Mg", "Mg", "Mg", "Mg", "Mg", "Mg", "Mg", "Mg", "Mg", "Mg", "Mg", "Mg", "Mg", "Mg", "Mg", "Mg", "Mg", "Mg", "Mg", "Mg"], "positions_A": [[-7.168, -15.919, 22.18], [-7.168, -14.477, 22.194], [-4.667, -15.92, 22.186], [-4.668, -14.476, 22.191], [-5.919, -13.756, 22.183], [-5.918, -12.313, 22.17], [-7.168, -11.59, 22.168], [-7.168, -10.148, 22.18], [-3.417, -13.755, 22.183], [-3.418, -12.312, 22.178], [-4.667, -11.591, 22.165], [-4.669, -10.147, 22.156], [-5.92, -9.425, 22.173], [-5.918, -7.983, 22.185], [-7.168, -7.261, 22.178], [-7.168, -5.818, 22.18], [-3.417, -9.425, 22.17], [-3.418, -7.983, 22.186], [-4.668, -7.263, 22.178], [-4.668, -5.819, 22.164], [-5.919, -5.097, 22.169], [-5.917, -3.653, 22.176], [-3.417, -5.097, 22.17], [-3.418, -3.654, 22.184], [-0.001, 0.002, 18.59], [-0.003, -3.248, 18.593], [0.003, -6.492, 18.595], [0.005, -9.743, 18.602], [-2.498, -11.363, 17.933], [-2.5, -1.623, 17.937], [-2.5, -4.871, 17.933], [-2.497, -8.118, 17.937], [0.0, -11.364, 15.92], [0.0, -1.623, 15.92], [0.0, -4.87, 15.92], [0.0, -8.117, 15.92], [-2.499, -9.74, 15.232], [-2.499, 0.0, 15.232], [-2.499, -3.247, 15.232], [-2.499, -6.494, 15.232], [0.0, -9.74, 13.251], [0.0, 0.0, 13.251], [0.0, -3.247, 13.251], [0.0, -6.494, 13.251], [-2.499, -8.117, 12.544], [-2.499, -11.364, 12.544], [-2.499, -1.623, 12.544], [-2.499, -4.87, 12.544], [0.0, -8.117, 10.565], [0.0, -11.364, 10.565], [0.0, -1.623, 10.565], [0.0, -4.87, 10.565], [-2.499, -6.494, 9.872], [-2.499, -9.74, 9.872], [-2.499, 0.0, 9.872], [-2.499, -3.247, 9.872], [0.0, -6.494, 7.865], [0.0, -9.74, 7.865], [0.0, 0.0, 7.865], [0.0, -3.247, 7.865], [-2.499, -4.87, 7.19], [-2.499, -8.117, 7.19], [-2.499, -11.364, 7.19], [-2.499, -1.623, 7.19]]}}], "notes_on_the_results": {"notes": ["in the first cell, a second start, pressed to 2.2 Å from the contact, found no lower minimum close to it", "in the second cell, a second start, pressed to 2.2 Å from the contact, found no lower minimum close to it"]}, "run_times": ["starting structure from the learned potential PET-MAD, 2 runs (56 to 64 atoms): 25 to 29 s each on 16 vCPUs (Intel Xeon).", "r²SCAN+rVV10 relaxation in our DFT code, 4 runs (56 to 64 atoms): 198 to 866 s each on 16 vCPUs (AMD EPYC, Intel Xeon).", "r²SCAN+rVV10 single point in our DFT code, 2 runs (56 to 64 atoms): 68 to 105 s each on 16 vCPUs (AMD EPYC).", "r²SCAN+rVV10 single points on the whole and its two parts in our DFT code, 2 runs (56 to 64 atoms): 71 to 81 s each on 16 vCPUs (AMD EPYC)."]}